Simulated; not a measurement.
{"formula": "Li2GdYF8", "space_group": "I-4", "property": "magnetic ground state among collinear orders", "method": {"name": "r²SCAN", "program": "dft", "known_error": "On compounds whose moments are Gd's in our tests, it told rightly whether a magnet has a net moment or is an antiferromagnet in 74 of 88, and gave a net moment to 14 of the 68 antiferromagnets. Its competing phases and elements may have used any of our builds. Put on one zero, their energies agreed within 0.13 meV per atom in nine of ten, but about one magnetic run in fifty ended in another state."}, "notes": ["The moments are spins alone, and a site's is that within a sphere whose radius is about 0.4 of its atom's shortest bond.", "The gap of a halide in r²SCAN is typically 25 to 35% too narrow, by our tests."], "caution": "Some of these results are doubtful; see the notes after them.", "structure": {"cell": {"a": 5.183, "c": 10.843}, "sites": [["Li", "2a", 0, 0, 0], ["Li", "2c", 0, 0.5, 0.25], ["Gd", "2b", 0, 0, 0.5], ["Y", "2d", 0, 0.5, 0.75], ["F", "8g", 0.1587, 0.2795, 0.9179], ["F", "8g", 0.1653, 0.7795, 0.3292]], "relaxed_in": "r²SCAN", "starting_structure": "a calculated one from the Alexandria database"}, "values": {"magnetic_order": "ferromagnetic", "kind_of_order_is_decided_in_this_method": false, "net_moment_μB_per_formula_unit": 7.0, "magnetisation_T": 0.56, "site_moments_μB": {"Gd": 6.87}}, "ground_state": {"method": "r²SCAN", "program": "dft", "energy_above_hull_meV_per_atom": 2}, "notes_on_the_results": {"notes": ["The lowest orders that were compared lie within 1 meV per magnetic atom of each other, so in this method the crystal would order only below about 10 K, if at all, unless other pairs of spins couple more strongly.", "The magnetic order is undecided, since the lowest states are too close to rank with confidence. One of them has opposed spins and no net moment, and the values are for another.", "This is the lowest state found from four collinear starts. With the full k-points, and relaxed only where that promised a gain, the best other state, in which the share of Gd–Gd pairs that are opposed is none at 5.18 Å and all at 6.54 Å, lies within 0.1 meV per Gd of it."]}}